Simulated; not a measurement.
{"formula": "Rb2MnBr4", "space_group": "I4/mmm", "property": "electronic permittivity and Born charges", "method": {"name": "HSE06 perturbation theory, with the ions held, on the structure from r²SCAN+U+rVV10 (U = 1.7 eV on Mn), in its magnetic order and averaged over that order's domains", "program": "dft", "known_error": "In our tests of HSE06 on 15 magnetic insulators, beside four in which it gave no value or didn't finish, the electronic permittivity was typically 6% from the measured one, and no crystal's mean error was much over 10%, except in two compounds of Eu, whose values were 20 and 51% too high."}, "notes": ["The indices and the reflectance, at normal incidence, hold well below the gap and above the vibrations, and the polarisability is by Clausius and Mossotti's relation. A single permittivity is a mean over directions, and the single index and the reflectance follow from the mean electronic permittivity. The principal indices are listed lowest first, and the birefringence is their spread.", "Tensors have x along a and y in the plane of a and b, and a Born tensor is that of the atom at its site's listed position, with a row for each direction of the field. An element's sites are numbered in the structure's order.", "The structure's stability wasn't tested in HSE06.", "The remaining notes are on the crystal's structure and ground state.", "In our tests on five chlorides and bromides, the gap in r²SCAN with a U was up to 1.5 eV too narrow.", "r²SCAN+U+rVV10 can choose the wrong magnetic order, or give one to a crystal that really has none."], "caution": "Some of these results are doubtful; see the notes after them.", "structure": {"cell": {"a": 5.307, "c": 16.857}, "sites": [["Rb", "4e", 0, 0, 0.3596], ["Mn", "2a", 0, 0, 0], ["Br", "4c", 0, 0.5, 0], ["Br", "4e", 0, 0, 0.1596]], "relaxed_in": "r²SCAN+U+rVV10 (U = 1.7 eV on Mn)", "starting_structure": "a calculated one from the Materials Project"}, "values": {"electronic_permittivity": 2.96, "refractive_index": 1.72, "principal_refractive_indices": [1.694, 1.732, 1.732], "birefringence": 0.038, "reflectance_below_the_gap": 0.07, "electronic_polarisability_Å3_per_formula_unit": 22.4, "electronic_permittivity_tensor": [[3.0, 0, 0], [0, 3.0, 0], [0, 0, 2.87]], "born_charges_e": [{"site": "Rb", "mean": 1.24, "tensor": [[1.23, 0, 0], [0, 1.23, 0], [0, 0, 1.28]]}, {"site": "Mn", "mean": 2.54, "tensor": [[2.7, 0, 0], [0, 2.7, 0], [0, 0, 2.21]]}, {"site": "Br1", "mean": -1.28, "tensor": [[-0.91, 0, 0], [0, -2.25, 0], [0, 0, -0.69]]}, {"site": "Br2", "mean": -1.23, "tensor": [[-1.0, 0, 0], [0, -1.0, 0], [0, 0, -1.69]]}]}, "ground_state": {"method": "r²SCAN+U+rVV10", "program": "dft", "energy_above_hull_meV_per_atom": 10, "magnetic_order": "antiferromagnetic"}, "notes_on_the_results": {"notes": ["Those differ slightly, which adds to the error of any difference between the runs, and can by itself fail a check.", "The field's k-mesh was a little too coarse. So HSE06's response is corrected by half of the change that PBEsol+U shows from that mesh to a converged one, since HSE06's electronic permittivity changed by about that share in our tests. Uncorrected, the mean electronic permittivity is 2.93."]}, "run_times": {"this_property": ["HSE06 single point (14 atoms, 6 k-points, spin-polarised): 14 s on 16 vCPUs (AMD EPYC).", "HSE06 DFPT permittivity and Born charges with their ground state (14 atoms, 6 k-points, spin-polarised): 9.2 min on 32 vCPUs (AMD EPYC).", "PBEsol+U single point, 2 runs (14 atoms, spin-polarised): 9 s (3×3×3 k-mesh) and 17 s (90 k-points) on 4 vCPUs (AMD EPYC).", "PBEsol+U single point with band energies, 2 runs (14 atoms, 90 k-points, spin-polarised): 10 s (bands at 16 k-points) and 13 s (bands at 47 k-points) on 16 vCPUs (AMD EPYC).", "PBEsol+U DFPT permittivity and Born charges with their ground state (14 atoms, 6 k-points, spin-polarised): 67 s on 4 vCPUs (AMD EPYC).", "PBEsol+U DFPT permittivity and Born charges with their ground state (14 atoms, 3×3×3 k-mesh, further k-points of its own for the field's response, spin-polarised): 24 s on 16 vCPUs (AMD EPYC).", "Together these used 5.3 vCPU-hours."]}}